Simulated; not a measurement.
{"formula": "Y2OS2", "space_group": "P2_1/c", "property": "point defect", "of": {"defect": "Mg on Y's site", "site": ["Y", "4e", 0.0757, 0.1444, 0.3217]}, "method": {"name": "r²SCAN supercell at one k-point, searched from several starting structures in PBEsol, corrected for its size, and set against HSE06's band edges", "program": "VASP 6.6.1, with our DFT code for the band edges and the permittivity, and pydefect 0.10.1 for the correction", "known_error": "Twenty-four acceptors' levels were 0.26 eV from measured ones on average, and mostly too deep, and localised holes were up to 0.8 eV too deep; formation energies were 0.5 eV off for Schottky and Frenkel pairs, nearly all in halides, and a like calculation of neutral oxygen vacancies was 0.8 eV off."}, "notes": ["The remaining notes are on the crystal's structure and ground state.", "The gap in r²SCAN is typically 20 to 30% too narrow, by our tests."], "caution": "Some of these results are doubtful; see the notes after them.", "values": {"host_band_gap_eV": 3.58, "stable_charges": [0, -1], "further_charges_may_be_stable": true, "transition_levels": [{"charges": "0/-1", "above_valence_band_eV": 0.45, "below_conduction_band_eV": 3.14, "kind": "hole localised at the defect"}], "formation_energy_with_fermi_level_at_valence_band_top_eV": {"0": 1.88, "-1": 2.33}, "formation_energy_with_fermi_level_in_mid_gap_eV": 0.54, "growth_for_these_energies": {"favours_the_defect": "most", "chemical_potentials_from_elements_at_0_K_eV": {"Mg": -3.36, "Y": -6.02}, "in_equilibrium_with": ["the phases into which the crystal would decompose, in its place", "elemental S", "solid Y₂S₃ (structure by analogy)", "solid Y₂O₂S from the Materials Project", "solid Y₄MgO₄S₃ from our own calculations"]}, "unpaired_electrons": {"0": 1, "-1": 0}, "capture_of_a_carrier": {"charge_before": 0, "captures": "electron", "zero_phonon_line_eV": 3.14, "relaxation_energy_eV": 0.78, "mean_phonon_energy_meV": 31, "huang_rhys_factor": 25.3, "classical_barrier_to_nonradiative_capture_eV": 1.77, "emission_peak_if_radiative_eV": 2.35, "emission_width_at_300_K_eV": 0.5}}, "structure": {"cell": {"a": 8.282, "b": 6.89, "c": 6.866, "beta": 99.48}, "sites": [["Y", "4e", 0.0757, 0.1444, 0.3217], ["Y", "4e", 0.3612, 0.5541, 0.2497], ["O", "4e", 0.1166, 0.0872, 0.6494], ["S", "4e", 0.1801, 0.6335, 0.5758], ["S", "4e", 0.4241, 0.2234, 0.4694]], "relaxed_in": "r²SCAN", "starting_structure": "a measured one from the Crystallography Open Database"}, "ground_state": {"method": "r²SCAN", "program": "our DFT code", "energy_above_hull_meV_per_atom": 11, "magnetic_order": "none"}, "notes_on_the_results": {"notes": ["Charges from +1 to −1 were calculated, in a supercell of 60 atoms whose images lie 9.7 Å apart. There, at one mean-value k-point, away from Γ, VASP relaxed ten defect structures with PBEsol, and then, with r²SCAN, the best at each charge that the defect held. A relaxation stops, often at its first step in the second functional, once it is predicted to gain under 4 meV more in the first or 8 meV in the second, and that gain is counted. One that runs out of steps may have up to 50 meV left. The size correction (after Kumagai and Oba) uses a static permittivity of 15.8 to 17.3 by axis. Of two sites it is on the one that is lowest at a charge of −1, by 0.04 eV in PBEsol. Its other charges were started only there, and on another site its levels may differ.", "Aligned by the mean electrostatic potential, HSE06's valence-band top lies 0.43 eV below r²SCAN's, and its conduction-band bottom 0.19 eV above r²SCAN's, whose gap is 2.97 eV with the supercell's settings. Unless it is said below, a deep level stays put while those edges move, so its depth changes by that edge's shift.", "At the level (0/−1) the hole is localised on a pair of S that were 3.45 Å apart. Its energy is taken from the orbital that it empties, in the distorted cell with that orbital filled, since r²SCAN would spread it out, and moves with the valence-band top from r²SCAN to HSE06. It isn't known whether the defect can turn positive, since no starting structure put a second hole into the first one's distortion.", "At a charge of −1, it has 3 O at 2.13 to 2.17 Å and 3 S at 2.69 to 3.15 Å, where Y had 3 O at 2.25 to 2.29 Å and 3 S at 2.78 to 2.95 Å. At a charge of 0 the defect has the localised hole. It is shared by two S, which close from 3.45 to 3.01 Å and hold 34% and 32% of its orbital.", "These energies put the crystal 11 meV per atom above its competing phases of other formulas, which is within the functional's error, so it is taken as level with them, which narrows the chemical potentials' range or fixes them.", "At a charge of 0 the defect can capture an electron from the conduction-band bottom, which frees 3.14 eV. The atoms then move, by 3.7 amu^½ Å in mass-weighted distance, and give 0.78 eV to phonons, so the emission peaks at 2.35 eV. Of that relaxation, 0.17 eV is the correction for the cell's size, mostly for the ions' polarisation beyond it. The motion and its forces are only those within the cell. By the forces that set off that motion, the phonons' mean energy is 31 meV, and so the Huang–Rhys factor is 25. That makes the band 0.37 eV wide at half its height in the cold, and 0.50 eV at 300 K. The two states' parabolas cross 1.8 eV up, which is the classical barrier to capture without light. Any error in HSE06's gap passes into these energies. Stiff modes rule the phonons' mean energy, so the Huang–Rhys factor is a lower bound. In our tests in GaN, this method's emission peaks were 0.15 to 0.9 eV too low.", "With the Fermi level at the valence-band top, the formation energy is 4.07 eV at a charge of +1. By these runs that charge is never stable, and in a larger cell the defect may not keep it.", "O₂ is taken as no richer than at 1000 K and 1 bar, and all else is at 0 K. With the Fermi level less than 1.25 eV below the conduction-band bottom its energy is below zero, so it would form until it had pushed the Fermi level back.", "Only the nearest neighbours are listed, so longer bonds may be left out. HSE06 often makes so wide a gap too narrow, by a few tenths of an eV or, in the widest, by over 2 eV, so levels may lie further from one edge or both than is given, and one just inside the true gap may be missed. The edges' error also passes into the formation energies of charged states, and of those with a shallow or localised carrier."]}, "run_times": {"this_property": ["Our DFT code, r²SCAN single point (20 atoms, 24 k-points): 11 s on 4 vCPUs (AMD EPYC).", "Our DFT code, HSE06 single point with band energies (20 atoms, 24 k-points, bands at 1 k-point): 1.8 min on 16 vCPUs (AMD EPYC).", "Our DFT code, r²SCAN single point with band energies (20 atoms, 54 k-points, bands at 4 k-points): 18 s on 4 vCPUs (AMD EPYC).", "Our DFT code, r²SCAN DFPT Γ-point phonons, permittivity and Born charges with their ground state (20 atoms, 24 k-points, further k-points of its own for the field's response): 55 s on 16 vCPUs (AMD EPYC).", "pydefect, finite-size charge corrections, 19 runs: 2 to 6 s each on 4 vCPUs, summing to 64 s.", "Its runs, timed or not, include those on the perfect crystal, and any on an element, but not those behind its hull of competing phases."]}}